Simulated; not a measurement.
{"formula": "Au3Bi", "space_group": "R-3m", "property": "electric field gradients and quadrupole couplings", "method": {"name": "r²SCAN", "program": "dft", "known_error": "These runs use's own PAW data, which differ from the ground state's."}, "notes": ["Spin–orbit coupling is left out, which can move the gradients at and beside Au and Bi. In our tests it moved some heavy elements' by next to nothing, and Bi's in Bi₂Se₃ by over half."], "caution": "Some of these results are doubtful; see the notes after them.", "values": {"sites": {"Au1": {"Vzz_1e21_V_per_m2": -26.6, "asymmetry": 0.0, "isotope": "197Au", "quadrupole_coupling_size_MHz": 352, "highest_NQR_line_MHz": 176}, "Au2": {"Vzz_1e21_V_per_m2": -19.5, "asymmetry": 0.0, "isotope": "197Au", "quadrupole_coupling_size_MHz": 257, "highest_NQR_line_MHz": 129}, "Au3": {"Vzz_1e21_V_per_m2": -22.4, "asymmetry": 0.38, "isotope": "197Au", "quadrupole_coupling_size_MHz": 296, "highest_NQR_line_MHz": 152}, "Bi1": {"Vzz_1e21_V_per_m2": -11.6, "asymmetry": 0.0, "Vzz_axis": "along c", "isotope": "209Bi", "quadrupole_coupling_size_MHz": 118, "highest_NQR_line_MHz": 19.7}, "Bi2": {"Vzz_1e21_V_per_m2": 2.67, "asymmetry": 0.0, "Vzz_axis": "along c", "isotope": "209Bi", "quadrupole_coupling_size_MHz": 27.3, "highest_NQR_line_MHz": 4.54}}}, "structure": {"cell": {"a": 5.704, "c": 26.973}, "sites": [["Au", "3a", 0, 0, 0], ["Au", "6c", 0, 0, 0.1664], ["Au", "18h", 0.1647, 0.8353, 0.7491], ["Bi", "3b", 0, 0, 0.5], ["Bi", "6c", 0, 0, 0.3549]], "relaxed_in": "r²SCAN", "starting_structure": "a calculated one from the Alexandria database"}, "ground_state": {"method": "r²SCAN", "program": "dft", "energy_above_hull_meV_per_atom": 57, "magnetic_order": "none"}, "notes_on_the_results": {"notes": ["The gradients are for atoms at rest. Vzz is the tensor's principal value of largest size. A coupling is the size of eQVzz/h, for the isotope's tabulated quadrupole moment Q (Stone, IAEA, INDC(NDS)-0833, 2021, and for Bi arXiv:2503.19488). A site's number counts its element's sites in the structure's order.", "At Bi1, a coarser mesh of k-points changes the gradient by 15%.", "By Löwdin's projections in the DFT code, Bi1's p orbital along the axis of Vzz holds 1.06 electrons, and the two across it 1.07 each on average; Bi2's p orbital along the axis of Vzz holds 1.07 electrons, and the two across it 1.05 each on average. These counts move charge from anions to cations, so they compare only between sites with like neighbours, and to about 0.03 electron. In our tests an imbalance of under 0.2 electron followed the gradient poorly.", "The gradient at Au1, Au2 and Au3 is less sure than the known error says. Those of linear gold(I) were 11 to 38% too small, and those of square-planar gold(III) up to 1.9 mm/s off, most of all where the measured one is near zero.", "At Au1, Au2 and Au3, a coarser mesh of k-points may change the gradient by up to a quarter, or by 0.04 × 10²¹ V/m² where it is small."]}, "run_times": {"this_property": ["r²SCAN single point with electric field gradients (12 atoms, 864 k-points): 41 s on 4 vCPUs (Intel Xeon).", "r²SCAN single point with electric field gradients on a coarser k-mesh as a check (12 atoms, 392 k-points): 32 s on 4 vCPUs (Intel Xeon).", "r²SCAN single point (12 atoms, 392 k-points): 40 s on 4 vCPUs (Intel Xeon).", "Together these used 7.5 vCPU-minutes."]}}